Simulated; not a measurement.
{"formula": "Ba2Au3Zn4In", "space_group": "P-4m2", "property": "plasma frequency and Fermi velocity", "method": {"name": "r²SCAN", "program": "The DFT code and BoltzTraP2 26.3.1", "known_error": "In our tests on 28 metals, its plasma frequencies missed the measured ones by 13% in the median and were mostly too high, most of all in the magnets Fe and FeSn, at 1.7 and 2.6 times the measured."}, "notes": ["BoltzTraP2 interpolated the bands from 3915 irreducible k-points. The sums over the Fermi surface are at 300 K, without spin–orbit coupling. The plasma frequency is Drude's, unscreened. All electrons are taken to have one mean free path λ, which isn't calculated. Correlations that make electrons heavier are left out."], "structure": {"cell": {"a": 4.586, "c": 11.03}, "sites": [["Ba", "2g", 0, 0.5, 0.2563], ["Au", "1a", 0, 0, 0], ["Au", "2g", 0, 0.5, 0.6218], ["Zn", "1c", 0.5, 0.5, 0.5], ["Zn", "1d", 0, 0, 0.5], ["Zn", "2g", 0, 0.5, 0.8648], ["In", "1b", 0.5, 0.5, 0]], "relaxed_in": "r²SCAN", "starting_structure": "a calculated one from the Alexandria database"}, "values": {"plasma_frequency_eV": 4.07, "rms_fermi_velocity_1e5_m_per_s": 5.42, "resistivity_times_mean_free_path_1e-16_ohm_m2": 18.0, "lowest_plasma_frequency_eV": 2.85, "highest_plasma_frequency_eV": 4.56, "resistivity_times_mean_free_path_along_best_axis_1e-16_ohm_m2": 14.4, "resistivity_times_mean_free_path_along_worst_axis_1e-16_ohm_m2": 35.2}, "ground_state": {"method": "r²SCAN", "program": "dft", "energy_above_hull_meV_per_atom": 36, "magnetic_order": "none"}, "notes_on_the_results": {"notes": ["The plasma frequency is 4.56 eV in the ab plane and 2.85 along c, with a root mean square of 4.07. On their own k-mesh, these sums have 0.50 states per eV and atom at the Fermi level.", "The resistivity times λ is 14.4 × 10⁻¹⁶ Ω m² in the ab plane and 35.2 along c, with a harmonic mean of 18.0."]}, "run_times": {"this_property": ["r²SCAN single point with band energies (10 atoms, 196 k-points, bands at 40 k-points): 35 s on 4 vCPUs (AMD EPYC).", "r²SCAN single point with band energies, 13 runs (10 atoms, 196 k-points): from 19 s (bands at 594 k-points) to 66 s (bands at 1,305 k-points) on 16 vCPUs (AMD EPYC), summing to 9.3 min.", "BoltzTraP2, band interpolation and Boltzmann transport, 5 runs (10 atoms, 8 bands): from 5 s (40 irreducible k-points) to 21 s (1,440 irreducible k-points) on 4 vCPUs (Intel Xeon), summing to 46 s.", "BoltzTraP2, band interpolation and Boltzmann transport (10 atoms, 8 bands, 3,915 irreducible k-points): 86 s on 32 vCPUs (AMD EPYC).", "Together these used 3.3 vCPU-hours."]}}